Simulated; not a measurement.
{"formula": "SrBi2O(BO3)2", "space_group": "P6_3/m", "property": "electronic permittivity and Born charges", "method": {"name": "HSE06 perturbation theory, with the ions held, on the structure from r²SCAN+rVV10", "program": "dft", "known_error": "In our tests of HSE06 on 19 crystals without moments, the electronic permittivity was typically 2% from the measured one, and at worst 35% too low."}, "notes": ["The indices and the reflectance, at normal incidence, hold well below the gap and above the vibrations, and the polarisability is by Clausius and Mossotti's relation. A single permittivity is a mean over directions, and the single index and the reflectance follow from the mean electronic permittivity. The principal indices are listed lowest first, and the birefringence is their spread.", "Tensors have x along a and y in the plane of a and b, and a Born tensor is that of the atom at its site's listed position, with a row for each direction of the field. An element's sites are numbered in the structure's order.", "The structure's stability wasn't tested in HSE06.", "The values leave out spin–orbit coupling.", "The remaining notes are on the crystal's structure and ground state.", "Without spin–orbit coupling, a wide gap in r²SCAN+rVV10 of an oxide of Bi is typically within about 10% of the measured edge of absorption.", "With spin–orbit coupling a gap in r²SCAN+rVV10 is usually too narrow, so it needn't be nearer the real one than the gap without."], "caution": "The crystal's structure or ground state is in some doubt; see the notes after the results.", "structure": {"cell": {"a": 9.117, "c": 12.777}, "sites": [["Sr", "6h", 0.0471, 0.3721, 0.25], ["Bi", "12i", 0.0306, 0.3438, 0.5877], ["B", "4e", 0, 0, 0.1162], ["B", "4f", "1/3", "2/3", 0.0801], ["B", "4f", "1/3", "2/3", 0.6337], ["O", "6h", 0.038, 0.6627, 0.25], ["O", "12i", 0.0295, 0.8663, 0.6153], ["O", "12i", 0.175, 0.5225, 0.0808], ["O", "12i", 0.2023, 0.699, 0.6313]], "relaxed_in": "r²SCAN+rVV10", "starting_structure": "a calculated one from the Materials Project"}, "values": {"electronic_permittivity": 4.37, "refractive_index": 2.09, "principal_refractive_indices": [2.025, 2.121, 2.121], "birefringence": 0.096, "reflectance_below_the_gap": 0.124, "electronic_polarisability_Å3_per_formula_unit": 19.4, "electronic_permittivity_tensor": [[4.5, 0, 0], [0, 4.5, 0], [0, 0, 4.1]], "born_charges_e": [{"site": "Sr", "mean": 2.61, "tensor": [[2.56, 0.02, 0], [0.06, 2.38, 0], [0, 0, 2.88]]}, {"site": "Bi", "mean": 4.58, "tensor": [[4.79, -0.08, 0.12], [-0.08, 4.51, -0.29], [-0.36, -0.32, 4.46]]}, {"site": "B1", "mean": 2.06, "tensor": [[2.8, -0.68, 0], [0.68, 2.8, 0], [0, 0, 0.59]]}, {"site": "B2", "mean": 2.03, "tensor": [[2.94, 0.14, 0], [-0.14, 2.94, 0], [0, 0, 0.22]]}, {"site": "B3", "mean": 1.97, "tensor": [[2.52, 0.76, 0], [-0.76, 2.52, 0], [0, 0, 0.86]]}, {"site": "O1", "mean": -2.48, "tensor": [[-1.38, -0.03, 0], [-0.08, -1.48, 0], [0, 0, -4.57]]}, {"site": "O2", "mean": -2.22, "tensor": [[-3.25, 0.14, 0.23], [-0.09, -2.19, 0.04], [0.03, 0, -1.21]]}, {"site": "O3", "mean": -2.38, "tensor": [[-2.71, -0.22, -0.02], [-0.15, -2.65, -0.22], [-0.02, -0.29, -1.78]]}, {"site": "O4", "mean": -2.07, "tensor": [[-2.24, 0.29, 0], [0.6, -2.8, 0.33], [0.06, 0.15, -1.19]]}]}, "ground_state": {"method": "r²SCAN+rVV10", "program": "dft", "energy_above_hull_meV_per_atom": 0, "magnetic_order": "none"}, "notes_on_the_results": {"notes": ["The remaining notes are on the crystal's structure and ground state.", "The ground state's band edges weren't searched for again with spin–orbit coupling, so its gap with that may be too wide."]}, "run_times": {"this_property": ["HSE06 single point (72 atoms, 2×2×2 k-mesh): 26 s on 16 vCPUs (AMD EPYC).", "HSE06 DFPT permittivity and Born charges with their ground state (72 atoms, 2×2×2 k-mesh, further k-points of its own for the field's response): 2.2 min on 32 vCPUs (AMD EPYC).", "Together these used 79 vCPU-minutes."]}}